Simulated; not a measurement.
{"formula": "HgSe", "space_group": "F-43m", "property": "the band gap in the modified Becke–Johnson potential, a semilocal stand-in for a hybrid", "method": {"name": "the mBJ potential, starting from the crystal as relaxed in r²SCAN+rVV10", "program": "VASP 6.6.1", "run_in": "mBJ", "in_general": "Tran and Blaha's potential (2009) is made for gaps. It is self-consistent on the ground state's structure and magnetic order, without spin–orbit coupling. In our tests against measured gaps, it erred by 0.2 eV without bias for 29 common s–p semiconductors, where r²SCAN was 0.55 too low. mBJ averaged 0.7 too low for wide-gap insulators, 0.4 for empty d shells and 1.3 for copper(I). Open d shells can be far off. VASP gives the potential and its levels, and our own scripts find the band edges.", "caveats": ["The authors of mBJ fitted its two parameters to the measured band gaps of 23 solids, and this crystal may have been among them."]}, "values": {"band_gap_in_mBJ_in_eV": 0.08, "excess_of_the_least_direct_gap_over_the_band_gap_in_mBJ_in_eV": 0}, "structure": {"cell": {"a": 6.144}, "sites": [["Hg", "4a", 0, 0, 0], ["Se", "4c", 0.25, 0.25, 0.25]], "relaxed_in": "r²SCAN+rVV10", "starting_structure": "a measured one from the Crystallography Open Database"}, "notes_on_the_results": {"notes": ["Band gap in mBJ, by VASP, on the structure that r²SCAN+rVV10 gave: 0.08 eV, direct, at Γ.", "The potential's strength c, which follows from the cell's mean of |∇ρ|/ρ, is 1.29. Becke and Johnson's own potential has c = 1.", "Band gap in r²SCAN+rVV10 itself, by our DFT code in the ground state: none, or under 0.05 eV, as the valence and conduction bands touch or nearly do. Both edges are at Γ. The bands cross or nearly do, for instance at Γ."]}, "run_times": {"this_calculation": ["VASP, mBJ ground state and band-edge search (2 atoms, 7×7×7 k-mesh): 52 s on 16 vCPUs (AMD EPYC)."]}}